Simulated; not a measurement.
{"formula": "PtTe", "space_group": "R-3m", "property": "relaxed structure and ground state", "method": {"name": "PBE+D3", "program": "dft", "in_general": "The crystal is relaxed with density functional theory in a plane-wave PAW code, using PBE+D3, with spin. That is PBE, a GGA functional, with the D3(BJ) correction for dispersion forces. DFT starts from a learned potential's guess (PET-MAD or PET-OMat) where that lies near the starting structure, and from the starting structure too where the guess goes far. A few collinear magnetic orders are tried wherever a moment survives, and the relaxation keeps the starting symmetry unless such an order lowers it. All this is at 0 K, for perfectly ordered crystals, without zero-point energy, spin–orbit coupling or a Hubbard U."}, "structure": {"cell": {"a": 3.972, "c": 19.628}, "sites": [["Pt", "6c", 0, 0, 0.1293], ["Te", "6c", 0, 0, 0.3994]], "relaxed_in": "PBE+D3", "starting_structure": "a measured one from the Crystallography Open Database", "before_relaxation": {"space_group": "R-3m", "cell": {"a": 3.963, "c": 19.98}, "sites": [["Pt", "6c", 0, 0, 0.13], ["Te", "6c", 0, 0, 0.402]]}}, "values": {"volume_Å3_per_atom": 22.35, "density_g_per_cm3": 11.99, "formation_energy_eV_per_atom": -0.308, "band_gap_eV": 0.0, "magnetic_order": "none"}, "measured": ["Measured at an unlisted temperature: a = 3.963 Å and c = 19.980 Å (Zeitschrift für Kristallographie 193, 217, 1990; COD 8104022). The relaxed volume is 1.3% smaller. In the measured cell, the relaxed fractional coordinates put every atom within 0.06 Å of its measured place."], "notes_on_the_results": {"notes": ["Relaxed PtTe: space group R-3m, 4 atoms in the primitive cell, 22.35 Å³ per atom, 11.99 g/cm³", "Neighbours: Pt has 3 Te at 2.61 Å and 3 Pt at 2.72 Å. Te has 3 Pt at 2.61 Å.", "The strongest bonds, judged by their lengths, form layers, and the shortest contact between those is Te–Te at 3.46 Å.", "Formation energy: −0.308 eV per atom, from fcc Pt (space group Fm-3m) and trigonal Te (space group P3_121).", "Magnetism: no moments. No lower state came from starting with parallel or opposed spins.", "Band gap (PBE+D3): none, so it is a metal. The density of states at the Fermi level, averaged over about 0.1 eV, is 0.49 per eV per atom."]}, "run_times": {"this_calculation": ["PBE+D3 single point, 10 runs: from 3 s (4 atoms, 108 k-points, spin-polarised) to 9 s (8 atoms, 196 k-points, spin-polarised, light settings) on 4 vCPUs (AMD EPYC), summing to 62 s.", "PBE+D3 relaxation (4 atoms, 500 k-points, 8 steps): 8 s on 4 vCPUs (AMD EPYC).", "PBE+D3 relaxation (4 atoms, 2,704 k-points, 6 steps): 6 s on 16 vCPUs (AMD EPYC).", "PBE+D3 single point with band energies (4 atoms, 500 k-points, bands at 266 k-points): 8 s on 4 vCPUs (AMD EPYC).", "s-dftd3, D3 dispersion energies at several volumes (4 atoms): 1 s on 4 vCPUs (AMD EPYC).", "Together these used 6.9 vCPU-minutes."]}}